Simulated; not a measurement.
{"material": "amorphous SiO₂/largely crystalline HfO₂ with an oxide layer of 50% Ge and 50% La", "family": "dipole layers between amorphous silica and largely crystalline hafnia", "design": {"dopant": "Ge", "codopant": "La", "share": 50}, "added_cations_1e14_per_cm2": {"Ge": 3.63, "La": 3.63}, "method": "Learned potentials made this structure. NEP89 quenched the two films, and PET-MAD relaxed them, and then, with every mass set to 25 u, melted the middle of the stack at 5000 K, held it at 3200 K for 4.5 ps, cooled it to 1400 K in 9 ps and then to 100 K, and relaxed it. r²SCAN at 500 eV (PAW, Γ point, dipole correction) then relaxed it for up to 12 steps, towards 0.12 eV/Å. Atoms tagged 0 stayed where the potentials put them, and those tagged 2 moved as one body. The undoped stacks' and crystalline oxides' values were calculated beforehand in the DFT code, with the same PAW files. A threshold shift is the vacuum step of a blank, which is the same stack with a layer of HfO₂, less this stack's.", "check_against_measurements": "This method missed its check: for six elements, differences between mean shifts were 0.32 V off, where 0.25 was allowed and predicting no change gives 0.44. That supports a large change's direction, and not its size. The other quantities are unchecked. No measured shift was compared for Ge.", "limits": "There is no silicon channel, gate metal or fixed charge, and the layer was put at the interface by hand. The potentials have no explicit long-range electrostatics. PET-MAD's energies favour large dipoles more than r²SCAN's do, so it probably exaggerates differences between layers. The slab's free faces can set its gap. The melt's height is fixed by an assumed volume for each oxide, which the added thickness mostly repeats.", "note": "This is one small glass. Its step scatters from glass to glass by 0.6 to 1.2 V, depending on the layer, so only the mean of many is a prediction. A state's shares are as the DFT code divides it among the atoms, and another division would give other shares.", "zero_of_the_shifts": "The blank only adds HfO₂ to HfO₂, which should shift nothing, yet its vacuum step lies 0.26 ± 0.05 V from that of the stack with no layer, for an unknown cause. So the zero of these shifts is unsure by about that much, and those from the blank were mostly more negative than the measured ones.", "threshold_shift_of_all_cells_V": {"mean": -0.325, "standard_error": 0.071, "cells": 128, "mean_from_the_stack_with_no_layer": -0.06}, "r2SCAN": {"vacuum_step_hafnia_less_silica_eV": 0.025, "slab_gap_eV": 4.132, "highest_filled_state_shares": {"O": 0.95, "Si": 0.0, "Hf": 0.03, "Ge": 0.01, "La": 0.0}, "lowest_empty_state_shares": {"O": 0.64, "Si": 0.29, "Hf": 0.04, "Ge": 0.01, "La": 0.03}, "threshold_shift_V": -1.816, "largest_force_left_eV_per_angstrom": 0.097, "dopants": {"Ge": {"effective_coordination_number": 4.19, "oxygen_bond_angstrom": 1.788, "share_of_its_oxygens_on_Si": 0.06, "share_of_its_oxygens_on_Hf": 0.89}, "La": {"effective_coordination_number": 5.78, "oxygen_bond_angstrom": 2.47, "share_of_its_oxygens_on_Si": 0.67, "share_of_its_oxygens_on_Hf": 0.48}}, "Si_O_Si_bridges": 40, "oxygens_on_one_Si": 15, "O_O_bonds": 0}, "structure_from_the_learned_potentials": {"cell_angstrom": [10.5, 10.5, 29.0], "elements": "O O Si O Si O Si O O O O Si O Si O O Si O O O O O O Si O O O O Si O O O Si Si Si O O Si O O Si O Si O O Si Si O O Si O Si Si O Si Si O O O O O O O O O O O Si O O Si Si Hf O O Hf O Hf Hf O O O O O O Hf O Hf O O O O O Hf Hf O Hf Hf O O Hf Hf O O Hf Hf Hf O O Hf O Hf O O O O O O Hf Hf O O O Hf O Hf O O O O O O O O O O O O Hf O O O Hf Hf O O O O O O O Ge O Ge Ge O O La O La O Ge La La O O", "tags": "1110001100010010101011111100111101111010010011000101000010111001101101012222221122122222112122221221112112112121112222121212112111211111211211211111111111111111111111", "positions_angstrom": [[7.034, 3.05, 10.294], [8.509, 9.61, 12.29], [1.438, 7.902, 10.996], [10.055, 2.446, 8.901], [4.059, 4.326, 5.951], [10.076, 6.903, 7.743], [8.403, 8.472, 13.49], [10.045, 3.082, 14.141], [9.13, 8.247, 5.864], [6.52, 6.773, 7.706], [8.006, 0.011, 5.796], [4.501, 9.071, 10.57], [5.602, 4.932, 5.885], [1.937, 6.441, 5.643], [0.084, 8.803, 10.91], [5.473, 0.71, 6.534], [7.738, 5.77, 12.127], [7.048, 4.171, 7.938], [8.39, 7.205, 12.42], [9.766, 10.467, 7.649], [9.019, 0.285, 10.067], [5.093, 8.965, 12.042], [4.4, 10.41, 9.695], [3.541, 1.237, 9.394], [3.566, 5.585, 9.908], [9.219, 4.616, 9.666], [3.003, 5.303, 5.105], [2.064, 6.485, 7.269], [9.312, 1.999, 15.149], [5.759, 1.327, 11.886], [4.503, 2.48, 9.775], [6.69, 5.526, 13.397], [3.913, 1.186, 6.378], [9.014, 9.304, 10.753], [7.592, 4.366, 9.557], [5.4, 8.013, 9.66], [1.306, 7.06, 9.595], [9.46, 9.825, 6.159], [7.092, 5.603, 10.59], [7.665, 1.368, 7.991], [1.809, 9.397, 5.901], [8.094, 8.25, 9.799], [6.841, 5.403, 6.883], [6.835, 9.361, 7.91], [2.878, 2.464, 12.373], [0.068, 3.707, 9.71], [6.793, 7.977, 8.765], [0.389, 10.054, 5.376], [3.007, 0.001, 5.668], [3.948, 3.427, 13.115], [3.948, 2.685, 5.659], [2.752, 5.074, 8.7], [1.074, 7.456, 8.104], [0.328, 6.162, 5.338], [9.141, 1.09, 8.666], [9.542, 6.713, 6.216], [4.686, 2.681, 14.327], [3.537, 4.511, 7.432], [2.926, 8.565, 10.769], [2.245, 2.22, 15.268], [1.314, 4.373, 8.895], [3.166, 1.264, 7.823], [1.465, 8.93, 7.464], [0.653, 3.229, 11.176], [7.024, 8.701, 14.32], [2.218, 7.992, 5.139], [0.945, 0.855, 12.623], [5.619, 2.612, 10.98], [8.254, 5.712, 6.103], [2.128, 1.262, 10.195], [6.946, 0.243, 7.04], [1.588, 1.878, 11.602], [9.793, 8.781, 23.457], [2.79, 2.284, 21.888], [8.039, 4.688, 23.884], [8.042, 0.874, 22.369], [9.788, 2.286, 21.886], [4.54, 0.874, 22.372], [8.767, 4.462, 17.6], [8.107, 1.074, 20.31], [2.79, 7.532, 21.872], [1.041, 9.926, 23.889], [8.826, 6.573, 17.7], [8.044, 9.93, 23.89], [9.792, 5.004, 22.069], [6.292, 8.783, 23.461], [6.29, 10.259, 22.08], [1.043, 6.12, 22.352], [9.283, 2.905, 16.512], [2.254, 9.518, 18.973], [4.538, 9.929, 23.895], [10.277, 4.021, 19.152], [9.796, 7.532, 21.869], [2.792, 3.537, 23.47], [6.291, 3.54, 23.465], [8.039, 2.244, 23.841], [4.325, 10.327, 17.867], [9.79, 3.538, 23.468], [9.793, 10.258, 22.074], [7.966, 6.227, 20.225], [8.11, 4.188, 14.406], [6.37, 1.954, 19.644], [4.543, 2.242, 23.845], [6.056, 0.646, 18.232], [4.341, 4.977, 18.442], [1.042, 0.873, 22.368], [9.75, 2.069, 19.663], [4.272, 7.212, 14.384], [1.041, 7.484, 23.828], [9.327, 7.509, 19.468], [1.042, 4.682, 23.886], [2.971, 2.23, 19.769], [1.754, 10.023, 16.393], [7.807, 8.687, 19.399], [6.291, 5.005, 22.064], [8.044, 7.49, 23.823], [6.287, 2.285, 21.885], [2.793, 5.002, 22.072], [2.971, 7.739, 19.727], [8.042, 6.123, 22.35], [9.551, 8.272, 14.612], [4.543, 4.686, 23.886], [5.832, 6.332, 18.054], [2.791, 8.781, 23.46], [7.847, 3.203, 18.876], [1.466, 0.549, 14.608], [1.037, 2.239, 23.842], [1.131, 1.484, 20.271], [3.178, 1.548, 17.889], [4.302, 8.662, 16.56], [6.293, 7.535, 21.871], [8.842, 4.648, 12.453], [1.681, 7.358, 15.449], [4.897, 3.418, 19.533], [0.47, 5.362, 17.152], [4.221, 3.915, 16.753], [4.545, 7.489, 23.823], [4.698, 8.726, 19.32], [6.278, 7.45, 19.715], [2.791, 10.257, 22.076], [10.047, 0.598, 15.2], [4.484, 0.971, 20.266], [4.542, 6.121, 22.351], [10.326, 7.13, 16.13], [0.898, 6.496, 20.021], [10.497, 8.413, 17.878], [2.969, 9.706, 14.142], [4.654, 0.781, 15.99], [7.291, 4.817, 16.129], [3.163, 4.79, 13.449], [2.473, 4.11, 19.175], [3.146, 8.316, 15.237], [9.563, 5.601, 14.971], [0.884, 9.963, 17.893], [1.172, 5.203, 18.744], [7.769, 2.143, 14.572], [4.479, 6.298, 20.266], [5.613, 0.162, 13.791], [1.607, 6.852, 12.186], [4.219, 6.452, 12.156], [10.235, 0.694, 18.282], [3.848, 2.359, 16.024], [0.734, 4.922, 13.427], [6.15, 6.9, 15.727], [2.769, 6.398, 18.268], [5.042, 3.844, 11.938]]}, "structure_after_r2SCAN": {"cell_angstrom": [10.5, 10.5, 29.0], "elements": "O O Si O Si O Si O O O O Si O Si O O Si O O O O O O Si O O O O Si O O O Si Si Si O O Si O O Si O Si O O Si Si O O Si O Si Si O Si Si O O O O O O O O O O O Si O O Si Si Hf O O Hf O Hf Hf O O O O O O Hf O Hf O O O O O Hf Hf O Hf Hf O O Hf Hf O O Hf Hf Hf O O Hf O Hf O O O O O O Hf Hf O O O Hf O Hf O O O O O O O O O O O O Hf O O O Hf Hf O O O O O O O Ge O Ge Ge O O La O La O Ge La La O O", "tags": "1110001100010010101011111100111101111010010011000101000010111001101101012222221122122222112122221221112112112121112222121212112111211111211211211111111111111111111111", "positions_angstrom": [[7.022, 3.065, 10.263], [8.44, 9.6, 12.251], [1.406, 7.849, 11.028], [10.055, 2.446, 8.901], [4.059, 4.326, 5.951], [10.076, 6.903, 7.743], [8.378, 8.414, 13.406], [9.732, 3.067, 14.065], [9.13, 8.247, 5.864], [6.52, 6.773, 7.706], [8.006, 0.011, 5.796], [4.478, 9.027, 10.617], [5.602, 4.932, 5.885], [1.937, 6.441, 5.643], [0.066, 8.775, 10.93], [5.473, 0.71, 6.534], [7.645, 5.812, 11.97], [7.048, 4.171, 7.938], [8.377, 7.19, 12.296], [9.766, 10.467, 7.649], [9.022, 0.277, 10.055], [5.09, 8.964, 12.077], [4.273, 10.343, 9.721], [3.474, 1.192, 9.394], [3.51, 5.556, 9.848], [9.199, 4.64, 9.602], [3.003, 5.303, 5.105], [2.064, 6.485, 7.269], [9.015, 1.915, 14.995], [5.855, 1.221, 11.739], [4.483, 2.41, 9.735], [6.508, 5.6, 13.151], [3.913, 1.186, 6.378], [9.007, 9.296, 10.734], [7.577, 4.372, 9.522], [5.406, 8.018, 9.67], [1.299, 7.066, 9.585], [9.46, 9.825, 6.159], [7.02, 5.656, 10.431], [7.665, 1.368, 7.991], [1.809, 9.397, 5.901], [8.114, 8.248, 9.76], [6.841, 5.403, 6.883], [6.835, 9.361, 7.91], [2.879, 2.164, 12.173], [0.044, 3.734, 9.677], [6.793, 7.977, 8.765], [0.389, 10.054, 5.376], [3.007, 0.001, 5.668], [3.808, 3.205, 12.975], [3.948, 2.685, 5.659], [2.683, 5.097, 8.633], [1.074, 7.456, 8.104], [0.328, 6.162, 5.338], [9.141, 1.09, 8.666], [9.542, 6.713, 6.216], [4.492, 2.455, 14.21], [3.537, 4.511, 7.432], [2.924, 8.451, 10.836], [1.906, 1.812, 14.906], [1.252, 4.396, 8.805], [3.166, 1.264, 7.823], [1.465, 8.93, 7.464], [0.657, 3.264, 11.13], [7.028, 8.568, 14.289], [2.218, 7.992, 5.139], [0.679, 0.812, 12.389], [5.624, 2.533, 10.908], [8.254, 5.712, 6.103], [1.984, 1.234, 10.034], [6.946, 0.243, 7.04], [1.475, 1.812, 11.467], [9.329, 8.452, 23.109], [2.325, 1.955, 21.54], [7.574, 4.359, 23.536], [7.577, 0.545, 22.02], [9.323, 1.957, 21.537], [4.076, 0.545, 22.024], [8.28, 4.283, 17.408], [7.654, 0.774, 19.961], [2.325, 7.203, 21.524], [0.577, 9.597, 23.541], [8.373, 6.417, 17.389], [7.58, 9.601, 23.542], [9.327, 4.676, 21.721], [5.827, 8.454, 23.113], [5.825, 9.93, 21.731], [0.578, 5.79, 22.004], [8.917, 2.693, 16.416], [1.874, 9.278, 18.711], [4.073, 9.6, 23.546], [9.812, 3.767, 18.925], [9.332, 7.203, 21.521], [2.327, 3.208, 23.122], [5.826, 3.212, 23.117], [7.574, 1.915, 23.493], [3.907, 10.011, 17.598], [9.325, 3.209, 23.119], [9.328, 9.93, 21.725], [7.534, 5.893, 19.862], [7.841, 4.103, 14.134], [5.915, 1.661, 19.316], [4.078, 1.913, 23.497], [5.652, 0.346, 17.904], [3.877, 4.667, 18.109], [0.577, 0.544, 22.019], [9.278, 1.795, 19.322], [4.031, 6.926, 14.227], [0.577, 7.154, 23.479], [8.88, 7.267, 19.228], [0.577, 4.353, 23.537], [2.507, 1.911, 19.426], [1.27, 9.635, 16.124], [7.342, 8.403, 19.186], [5.827, 4.676, 21.716], [7.58, 7.161, 23.475], [5.822, 1.956, 21.537], [2.328, 4.673, 21.723], [2.526, 7.433, 19.401], [7.577, 5.794, 22.002], [9.626, 8.262, 14.414], [4.078, 4.357, 23.538], [5.415, 5.994, 17.752], [2.326, 8.452, 23.112], [7.354, 2.965, 18.62], [1.027, 0.15, 14.316], [0.572, 1.91, 23.494], [0.659, 1.165, 19.926], [2.732, 1.223, 17.538], [3.821, 8.338, 16.349], [5.829, 7.206, 21.523], [8.66, 4.606, 12.263], [1.386, 6.791, 15.215], [4.412, 3.105, 19.214], [-0.022, 5.106, 16.913], [3.717, 3.574, 16.48], [4.08, 7.16, 23.475], [4.274, 8.41, 19.02], [5.823, 7.13, 19.409], [2.327, 9.928, 21.728], [9.645, 0.472, 14.933], [4.02, 0.643, 19.905], [4.077, 5.792, 22.002], [10.006, 6.967, 15.97], [0.473, 6.189, 19.749], [10.121, 8.162, 17.745], [2.32, 9.166, 13.824], [4.264, 0.411, 15.679], [6.925, 4.602, 15.845], [2.962, 4.535, 13.244], [2.012, 3.789, 18.853], [2.75, 7.922, 14.981], [9.134, 5.602, 14.757], [0.489, 9.728, 17.661], [0.713, 4.898, 18.48], [7.491, 2.033, 14.348], [4.023, 5.988, 19.929], [5.795, 0.185, 13.722], [1.495, 6.699, 12.125], [4.145, 6.264, 12.035], [9.792, 0.435, 17.933], [3.443, 1.988, 15.756], [0.618, 4.906, 13.469], [5.944, 6.769, 15.553], [2.307, 6.094, 17.96], [4.994, 3.694, 11.914]]}, "run_times": ["melt and quench of 2 cells with the learned potential PET-MAD, 64 runs (166 atoms): 2,904 to 7,029 s each on 4 vCPUs (AMD EPYC, Intel Xeon).", "r²SCAN relaxation, 128 runs (166 atoms): 100 to 1,535 s each on 16 vCPUs (AMD EPYC, Intel Xeon).", "HSE06 single point, 4 runs (166 atoms): 404 to 807 s each on 16 vCPUs (AMD EPYC, Intel Xeon)."]}